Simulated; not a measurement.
{"formula": "US2I2", "space_group": "C2/m", "property": "refractive index and optical absorption", "method": {"name": "r²SCAN+rVV10 by independent particles, moved to HSE06's gap, without excitons, local fields, phonons or spin–orbit coupling", "program": "dft", "known_error": "We have no test on magnets, and in our tests on 54 other crystals with direct gaps over 1.2 eV, it missed the refractive index measured below the gap by 3% on average."}, "notes": ["Spin–orbit coupling, which is left out, splits a partly filled f shell, and may change the gap and this spectrum markedly.", "The onsets share the error of HSE06's gap. We have no test on such magnets, and in our tests on four magnetic dioxides of actinides HSE06 missed the measured gap by 0.3 eV on average.", "The remaining notes are on the crystal's structure and ground state.", "A partly filled 5f shell has several states in r²SCAN, and a calculation can end in one that is up to 0.1 eV per atom above the lowest, with another gap and another ranking of the magnetic orders.", "The ground state's moments on uranium are the spins alone, without the orbital moments that spin–orbit coupling brings. The real moments on uranium, and their order, may be quite different, or they may vanish.", "r²SCAN puts the filled 5f levels of uranium too high and the empty ones too low, so the real gap may be much wider than r²SCAN's, as it was by 1.5 to 2 eV in our tests of three dioxides.", "r²SCAN+rVV10 can choose the wrong magnetic order, or give one to a crystal that really has none."], "caution": "The crystal's structure or ground state is in some doubt; see the notes after the results.", "structure": {"cell": {"a": 7.605, "b": 12.923, "c": 7.604, "beta": 111.11}, "sites": [["U", "4g", 0, 0.1422, 0], ["S", "4i", 0.1219, 0, 0.2895], ["S", "4i", 0.2884, 0, 0.1272], ["I", "8j", 0.2422, 0.1894, 0.7465]], "relaxed_in": "r²SCAN+rVV10", "starting_structure": "a calculated one, made by putting other elements into a structure from the Materials Project or the Crystallography Open Database and relaxing it with the learned potential PET-OMat"}, "values": {"refractive_index_at_long_wavelengths": 2.17, "electronic_permittivity": 4.7, "refractive_index_at_589_nm": 2.27, "refractive_index_at_589_nm_by_polarisation": {"at 42° from c": 2.16, "along b": 2.32, "at 21° from a": 2.34}, "birefringence_at_long_wavelengths": 0.137, "birefringence_at_589_nm": 0.173, "abbe_number": null, "onset_of_direct_absorption_at_1_per_μm_eV": 2.7, "onset_above_band_gap_eV": 0.06, "onset_of_direct_absorption_at_10_per_μm_eV": 3.43, "direct_absorption_at_589_nm_per_μm": 0, "efficiency_of_an_ideal_solar_cell_0.5_μm_thick_by_direct_absorption_percent": 6.8}, "ground_state": {"method": "r²SCAN+rVV10", "program": "dft", "energy_above_hull_meV_per_atom": 0, "magnetic_order": "antiferromagnetic"}, "notes_on_the_results": {"notes": ["Every transition is moved up by 1.70 eV, which makes the least direct gap 2.70 eV, as in HSE06. The band gap in HSE06 is 2.64 eV, and without phonons nothing is absorbed between the two.", "The transition across r²SCAN+rVV10's least direct gap is weak: its Kane energy 2|p|²/m is 0.02 eV, as a mean over polarisations. That is summed over the 2 transitions within about 0.03 eV of the lowest. The first transition at that point whose mean Kane energy is 1 eV or more lies 2.33 eV higher.", "Some polarisation reaches 1 per μm at 2.70 eV, and at 2.83 eV all of them do, a spread of 0.14 eV. The first polarisation lies at 24° from a and the last at 31° from c, 77° apart.", "Up to 10 eV, the mean ε₂, smoothed by 0.1 eV, has peaks of 3.4 at 5.1 eV and 7.2 at 8.0 eV.", "The mean index rises by 0.1160 from 656 to 486 nm, for an Abbe number of 11.0, which doesn't count, since the crystal absorbs at or near those wavelengths.", "Sunlight (AM1.5G) offers 4.7 mA/cm² above the band gap of 2.64 eV, of which a film 500 nm thick on a mirror, with no reflection at its front, absorbs 3.2 by direct transitions. With only the radiative loss of a perfect absorber with that gap, a film's efficiency would be 6.8%. That is as uncertain as the absorption near the edge.", "The shift exceeds the gap that it corrects, so the strength of the absorption near the edge is uncertain. Where that absorption is strong, the index is uncertain too, even at long wavelengths. In a magnet one shift for all transitions is crude, and those within an ion's own shell, which colour many such crystals, are missing. Local fields would lower the index and the absorption most for light polarised perpendicular to its layers. In our tests on four layered semiconductors, that index less the one within the layers was 0.2 to 0.6 too high, so a large birefringence may be half the real one, and a small one many times too small or of the wrong sign. With uranium, spin–orbit coupling could lower the edge by anything from almost nothing to about 1.2 eV, and no value from this spectrum is corrected for that. If p, d or f levels of uranium and I form a band edge, spin–orbit coupling mixes them, which can brighten a weak or forbidden transition, though not one that parity forbids, and can shrink the spread between polarisations. r²SCAN+rVV10 misplaces the f levels of uranium, so the transitions from or to them are unreliable.", "The remaining notes are on the crystal's structure and ground state.", "Against the structure on which the magnetic orders were first compared, the lowest one's relaxation strains the crystal by up to 2.0% and shifts atoms by up to 0.08 Å."]}, "run_times": {"this_property": ["HSE06 single point with band energies, 2 runs (20 atoms, 12 k-points, bands at 8 k-points, spin-polarised): 12 to 16 min each on 32 vCPUs (Intel Xeon).", "PBEsol+U single point, 2 runs (20 atoms, 4 k-points, spin-polarised): 37 to 38 s each on 4 vCPUs.", "PBEsol+U search for the lowest filling of the orbitals (20 atoms, 4 k-points, spin-polarised, light settings): 4.2 min on 4 vCPUs (Intel Xeon).", "r²SCAN+rVV10 single point with independent-particle optics, 2 runs (20 atoms, 144 k-points, spin-polarised): 4.1 min (1 k-point for the optics, 82 empty bands) and 1.8 h (167 empty bands, k·p interpolation between the k-points) on 16 vCPUs (Intel Xeon).", "Together these used 45 vCPU-hours."]}}